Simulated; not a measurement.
{"formula": "Rb2Pt2Cd", "space_group": "R-3m", "property": "orbital make-up of the electronic states", "method": {"name": "r²SCAN+rVV10, with Löwdin's projections of the states", "program": "our DFT code", "known_error": "In our tests on 61 crystals, our DFT code and VASP agreed within 0.05 eV on a centre and 1 point on a share nine times in ten, but another choice of orbitals often changes a share by 10 to 60% of itself, and typically moves a centre by 0.1 eV, or by 0.3 for an early metal's d and 0.7 for a metal's p."}, "notes": ["Our DFT code projects the states on free atoms' orbitals, made orthogonal by Löwdin's method, and our own script averages over energy, so counts and shares are approximate.", "A shell's centre is the mean energy of the middle 80% of its filled states, over all its element's atoms, and its marks are the means around their 10% and 90% points. Its count includes its share of the bonds, so a formally empty shell has one too.", "In our tests against measurement (in arXiv:1505.05245 and arXiv:2007.11150), r²SCAN put the d states of Zn and Cd 1.6 to 3.2 eV too high.", "Energies are from the Fermi level, and states are counted down to −12 eV, or −17 for Rb 4p and Cd 4d. A shell may have gaps between its marks, so its centre is a mean and needn't be a level. Weight in a distant band can pull a mark far out, and the centre too.", "Densities of states are of both spins, and are converged to about 5%, except beside narrow peaks and in dips. Those at the Fermi level are averaged over about 0.1 eV, so beside a steep edge they take in its tail.", "The empty d shell of Rb isn't projected on, though those of Ca, Sr and Ba are. So the other atoms' figures take in part of that weight, and can read up to about a fifth higher than they would beside one of those three.", "These states are calculated without spin–orbit coupling, which would split Pt 5d and Rb 4p."], "caution": "Some of these results are doubtful; see the notes after them.", "structure": {"cell": {"a": 4.662, "c": 31.445}, "sites": [["Rb", "6c", 0, 0, 0.4244], ["Pt", "6c", 0, 0, 0.3265], ["Cd", "3a", 0, 0, 0]], "relaxed_in": "r²SCAN+rVV10", "starting_structure": "a calculated one from the Alexandria database"}, "values": {"filled_shells": {"Rb 4p": {"electrons_per_atom": 6.0, "centre_eV": -12.79, "lower_mark_eV": -12.9, "upper_mark_eV": -12.7}, "Pt 5d": {"electrons_per_atom": 9.3, "centre_eV": -2.56, "lower_mark_eV": -4.4, "upper_mark_eV": -0.9}, "Cd 4d": {"electrons_per_atom": 9.9, "centre_eV": -8.91, "lower_mark_eV": -9.2, "upper_mark_eV": -8.4}}, "states_at_the_fermi_level_per_eV_per_atom": 0.53, "mean_states_per_eV_per_atom_in_ranges_from_the_fermi_level": {"−1.5 to 0 eV": 0.72, "−0.3 to 0 eV": 0.6, "0 to 0.3 eV": 0.45, "0 to 1.5 eV": 0.49}, "shares_at_the_fermi_level_percent": {"Pt 5d": 37, "Cd 4d": 1, "the rest": 63}, "states_at_the_fermi_level_per_eV_per_atom_of_its_element": {"Pt 5d": 0.48, "Cd 4d": 0.016}}, "ground_state": {"method": "r²SCAN+rVV10", "program": "our DFT code", "energy_above_hull_meV_per_atom": 74, "magnetic_order": "none"}, "notes_on_the_results": {"notes": ["Within 1.5 eV of the Fermi level the density of states, per eV and atom and averaged over about 0.1 eV, is highest (1.26) at −1.05 eV. It stays above half of that from −1.68 to −0.88 eV, which reaches beyond those 1.5 eV. Within 1.5 eV of the Fermi level it is lowest (0.33) at −0.55 eV.", "The rest of the states lies in shells that aren't named, such as most elements' outer s, or in no orbital, as between the atoms. At the Fermi level it is so large that the named shells are a poor description. Most metals' empty p shells aren't projected on, so their neighbours' counts and shares take in part of that weight."]}, "run_times": {"this_property": ["Our DFT code, r²SCAN+rVV10 single point with density of states (5 atoms, 9×9×9 k-mesh, 16×16×16 k-mesh for the density of states): 23 s on 16 vCPUs (Intel Xeon)."]}}